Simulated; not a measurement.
{"formula": "K2UBrCl6", "space_group": "P1", "property": "band gap", "method": {"name": "HSE06, without phonons or spin–orbit coupling", "program": "dft", "known_error": "We have no test on such magnets, and in our tests on four magnetic dioxides of actinides HSE06 missed the measured gap by 0.3 eV on average."}, "notes": ["The least direct gap is taken within one spin.", "Spin–orbit coupling, which is left out, splits a partly filled f shell, and may change this gap markedly.", "Coordinates of k are in the reciprocal axes of the conventional cell.", "The remaining notes are on the crystal's structure and ground state.", "The ground state's moments on uranium are the spins alone, without the orbital moments that spin–orbit coupling brings. The real moments on uranium, and their order, may be quite different, or they may vanish.", "r²SCAN+U can choose the wrong magnetic order, or give one to a crystal that really has none."], "caution": "The crystal's structure or ground state is in some doubt; see the notes after the results.", "values": {"band_gap_eV": 1.83, "gap_type": "indirect", "valence_top_at": "zone-boundary point k = (0.5, 0, −0.5)", "conduction_bottom_at": "zone-boundary point k = (0, 0.5, 0)", "least_direct_gap_eV": 1.88, "least_direct_gap_at": "zone-boundary point k = (0, 0.5, 0)", "band_gap_with_spin_orbit_eV": null, "sizes_of_the_largest_moments_within_atomic_spheres_μB": {"U": 1.06}}, "structure": {"cell": {"a": 6.029, "b": 7.571, "c": 8.259, "alpha": 97.47, "beta": 101, "gamma": 96.8}, "sites": [["K", "1a", 0, 0, 0], ["K", "1a", 0.363, 0.2244, 0.6041], ["U", "1a", 0.0684, 0.6493, 0.4173], ["Br", "1a", 0.511, 0.1237, 0.9556], ["Cl", "1a", 0.2302, 0.402, 0.2602], ["Cl", "1a", 0.3235, 0.8896, 0.3194], ["Cl", "1a", 0.3807, 0.6546, 0.6701], ["Cl", "1a", 0.7663, 0.6536, 0.1639], ["Cl", "1a", 0.8363, 0.4026, 0.5243], ["Cl", "1a", 0.9202, 0.9032, 0.5835]], "relaxed_in": "r²SCAN+U (U = 1 eV on uranium)", "starting_structure": "a calculated one from the Alexandria database"}, "ground_state": {"method": "r²SCAN+U", "program": "dft", "energy_above_hull_meV_per_atom": 55, "band_gap_eV": 0.89, "band_gap_with_spin_orbit_eV": 0.71, "magnetic_order": "ferromagnetic", "kind_of_order_is_decided_in_this_method": false}, "notes_on_the_results": {"notes": ["Both edges belong to the majority spin.", "HSE06 with spin–orbit coupling isn't set up here for magnets. The change that the coupling makes in r²SCAN+U would leave a gap of 1.65 eV, but what it does to this partly filled shell there needn't hold in HSE06.", "The remaining notes are on the crystal's structure and ground state.", "The magnetic order is undecided, since the lowest states are too close to rank with confidence."]}, "run_times": {"this_property": ["HSE06 single point with band energies, 2 runs (10 atoms, 24 k-points, bands at 5 k-points, spin-polarised): 6.5 to 15 min each on 16 vCPUs (Intel Xeon).", "PBEsol+U single point, 2 runs (10 atoms, 12 k-points, spin-polarised): 27 to 32 s each on 4 vCPUs (Intel Xeon).", "PBEsol+U search for the lowest filling of the orbitals (10 atoms, 12 k-points, spin-polarised, light settings): 4.0 min on 4 vCPUs (Intel Xeon).", "Together these used 6.0 vCPU-hours."]}}